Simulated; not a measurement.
{"formula": "MgCd2ZnO4", "space_group": "Imma", "property": "point defect", "of": {"defect": "Cd vacancy", "site": ["Cd", "4a", 0, 0, 0]}, "method": {"name": "r²SCAN supercell at one k-point, searched from several starting structures in PBEsol, corrected for its size, and set against HSE06's band edges", "program": "VASP 6.6.1, with our DFT code for the band edges and the permittivity, and pydefect 0.10.1 for the correction", "known_error": "This sort of defect wasn't checked systematically, but donors' levels deeper than 0.1 eV were 0.4 eV from measured ones on average, and anion vacancies' 0.6 eV, and localised holes were up to 0.8 eV too deep; formation energies were 0.5 eV off for Schottky and Frenkel pairs, nearly all in halides, and a like calculation of neutral oxygen vacancies was 0.8 eV off."}, "notes": ["At a charge of 0 or above, the vacancy's holes can bond the anions around it in many ways. So further starting structures brought those anions together, or moved one towards the empty site. The most promising new structures, if any, were also relaxed in r²SCAN, and count where it finds them clearly lower. A still lower one isn't ruled out.", "Only the nearest neighbours are listed, so longer bonds may be left out.", "The remaining notes are on the crystal's structure and ground state.", "The gap of an oxide of Zn, Cd, In or tetravalent Sn in r²SCAN is often half the real one."], "caution": "Some of these results are doubtful; see the notes after them.", "structure": {"cell": {"a": 6.327, "b": 6.345, "c": 8.975}, "sites": [["Mg", "4c", 0.25, 0.25, 0.25], ["Cd", "4a", 0, 0, 0], ["Cd", "4d", 0.25, 0.25, 0.75], ["Zn", "4b", 0, 0, 0.5], ["O", "8h", 0, 0.0206, 0.2577], ["O", "8i", 0.2314, 0.25, 0.4894]], "relaxed_in": "r²SCAN", "starting_structure": "a calculated one from the Alexandria database"}, "values": {"host_band_gap_eV": 1.92, "stable_charges": null, "transition_levels": [{"charges": "0/-1", "above_valence_band_eV": null, "below_conduction_band_eV": null}, {"charges": "-1/-2", "above_valence_band_eV": 0.55, "below_conduction_band_eV": 1.37, "kind": "hole localised at the defect"}], "formation_energy_with_fermi_level_at_valence_band_top_eV": {"+2": 2.56, "0": null, "-1": 3.47, "-2": 4.02}, "formation_energy_with_fermi_level_in_mid_gap_eV": 2.09, "growth_for_these_energies": {"favours_the_defect": "most", "chemical_potentials_from_elements_at_0_K_eV": {"Cd": -1.41}, "in_equilibrium_with": ["the phases into which the crystal would decompose, in its place", "O₂ gas at 1000 K and 1 bar", "solid CdO from the Materials Project"]}, "opposite_growth": {"chemical_potentials_from_elements_at_0_K_eV": {"Cd": 0.0}, "in_equilibrium_with": ["the phases into which the crystal would decompose, in its place", "elemental Cd"], "adds_to_formation_energy_eV": 1.41}, "unpaired_electrons": {"-1": 1, "-2": 0}}, "ground_state": {"method": "r²SCAN", "program": "our DFT code", "energy_above_hull_meV_per_atom": 77, "magnetic_order": "none"}, "notes_on_the_results": {"notes": ["Charges from +2 to −2 were calculated, in a supercell of 96 atoms whose images lie 11.0 Å apart. There, at one mean-value k-point, away from Γ, VASP relaxed 30 defect structures with PBEsol, and then, with r²SCAN, the best at each charge that the defect held. A relaxation stops, often at its first step in the second functional, once it is predicted to gain under 4 meV more in the first or 8 meV in the second, and that gain is counted. One that runs out of steps may have up to 50 meV left. The size correction (after Kumagai and Oba) uses a static permittivity of 17.7 to 18.5 by axis. Of two sites it is on the one that is lowest at a charge of −2, by 0.15 eV in PBEsol. Its other charges were started only there, and on another site its levels may differ.", "Aligned by the mean electrostatic potential, HSE06's valence-band top lies 0.81 eV below r²SCAN's, and its conduction-band bottom 0.15 eV above r²SCAN's, whose gap is 0.96 eV with the supercell's settings. Unless it is said below, a deep level stays put while those edges move, so its depth changes by that edge's shift.", "The level (0/−1) isn't given: a further hole may well be held like the one before it, but this method can't show how deeply. At the level (−1/−2) the hole is localised on and around one O (one with 2 Cd, 2 Mg and 1 Zn neighbours). Its energy is taken from the orbital that it empties, in the distorted cell with that orbital filled, since r²SCAN would spread it out, and moves with the valence-band top from r²SCAN to HSE06. In our tests holes that spread this far over their neighbours came out 0.2 to 0.3 eV too deep in a cell of the usual size.", "At a charge of −2, its 6 nearest O (at first 2.32 Å away) move about 0.1 Å outwards. At a charge of +2, one O atom nearby moves 1.9 Å, into the empty site, and then has 2 O at 1.48 Å. At a charge of −1 the defect has the localised hole. 26% of its orbital is on one O, with 22% on one Zn and 16% in all on two more O nearby. The first O's bond to Zn, of 2.05 Å, shortens by 0.06 Å, its 2 bonds to Mg, of 2.11 Å, lengthen by 0.05 Å, and its 2 bonds to Cd, of 2.28 Å, lengthen by 0.05 Å.", "At a charge of 0 it or the atoms near it can rearrange, but the best such structure that was found misses being stable by 0.31 eV where it comes nearest: its 6 nearest O (at first 2.32 Å away) move by up to 0.2 Å outwards and 0.7 Å inwards, and two O have formed a bond of 1.55 Å.", "These energies put the crystal 77 meV per atom above its competing phases of other formulas, so it is taken as level with them, which narrows the chemical potentials' range or fixes them.", "The following capture's numbers are only for information, and aren't settled, since the carrier is loosely trapped, and in GaN such a one's emission came out 0.8 eV too low. At a charge of −1 the defect can capture an electron from the conduction-band bottom, which frees 1.37 eV. The atoms then move, by 1.1 amu^½ Å in mass-weighted distance, and give 0.52 eV to phonons, so the emission peaks at 0.85 eV. Of that relaxation, 0.27 eV is the correction for the cell's size, mostly for the ions' polarisation beyond it. The motion and its forces are only those within the cell. By the forces that set off that motion, the phonons' mean energy is 59 meV, and so the Huang–Rhys factor is 8.9. That makes the band 0.41 eV wide at half its height in the cold, and 0.46 eV at 300 K. The two states' parabolas cross 0.34 eV up, which is the classical barrier to capture without light. Any error in HSE06's gap passes into these energies.", "These further numbers aren't settled. By r²SCAN's own states, at +2, 0 and −2, without the trapped one, (+2/−2) lies 0.36 eV above the valence-band top.", "Whether a charge more positive than 0 is stable isn't known, since that turns on an energy that this method can't give.", "These numbers aren't settled, and are only for information. The charges that came out stable are +2, −1 and −2. With the Fermi level at the valence-band top, the formation energy came out at 3.43 eV or less at a charge of 0. A bound isn't a run's energy, but that of the next charge with a weakly bound carrier added. Counted from the valence-band top, the runs put the level (+2/−1) at 0.30 eV.", "O₂ is taken as no richer than at 1000 K and 1 bar, and all else is at 0 K. No growth is in equilibrium with so unstable a crystal. Its own atoms' chemical potentials are on average 0.08 eV higher than those that are used, and one element's may be many times that, which would shift the formation energies, but not the levels."]}, "run_times": {"this_property": ["Our DFT code, r²SCAN single point (16 atoms, 4×4×4 k-mesh): 14 s on 4 vCPUs (Intel Xeon Platinum 8488C).", "Our DFT code, HSE06 single point with band energies, 2 runs (16 atoms, 75 k-points): 45 s (bands at 3 k-points) and 59 s (bands at 1 k-point) on 16 vCPUs (AMD EPYC).", "Our DFT code, r²SCAN single point with band energies (16 atoms, 5×5×5 k-mesh, bands at 4 k-points): 6 s on 16 vCPUs (AMD EPYC).", "Our DFT code, r²SCAN DFPT Γ-point phonons, permittivity and Born charges with their ground state (16 atoms, 5×5×5 k-mesh, 7×7×7 k-mesh for the density and further k-points of its own for the field's response): 96 s on 16 vCPUs (AMD EPYC).", "pydefect, finite-size charge corrections, 26 runs: 1 to 4 s each on 4 vCPUs, summing to 60 s.", "Its runs, timed or not, include those on the perfect crystal, and any on an element, but not those behind its hull of competing phases."]}}